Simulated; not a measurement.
{"formula": "KV(HPO3)2", "space_group": "Cmc2_1", "property": "vacancy", "of": {"defect": "H vacancy", "site": ["H", "4a", 0, 0.1674, 0.5506], "charge": 0}, "method": {"name": "r²SCAN+U (U = 1 eV on V) supercell, relaxed in a fixed cell", "program": "dft", "known_error": ""}, "notes": ["It is in a ferromagnetic supercell of 96 atoms that repeats every 10.6 Å.", "No start put an electron or a hole on a chosen atom, so a lower state in which one is trapped may have been missed.", "In the compound the chemical potential of H is at most its element's, and wherever it is lower, the vacancy costs less by as much.", "Only the neutral defect was calculated, though in a crystal with a gap a charged one may cost less.", "An element's sites are numbered in the order in which the structure lists them.", "The remaining notes are on the crystal's structure and ground state.", "In our tests on oxides, the gap in r²SCAN with a U missed measured ones by 0.5 eV on average, and was about as often too wide as too narrow.", "r²SCAN+U can choose the wrong magnetic order, or give one to a crystal that really has none.", "With a U, an order of the d orbitals can distort a crystal far more than it really does."], "caution": "The crystal's structure or ground state is in some doubt; see the notes after the results.", "structure": {"cell": {"a": 5.318, "b": 9.311, "c": 12.186}, "sites": [["K", "4a", 0, 0.1646, 0], ["V", "4a", 0, 0.1683, 0.2954], ["H", "4a", 0, 0.1674, 0.5506], ["H", "4a", 0, 0.4984, 0.7386], ["P", "4a", 0, 0.1661, 0.6649], ["P", "4a", 0, 0.4978, 0.8527], ["O", "4a", 0, 0.0089, 0.6975], ["O", "4a", 0, 0.3472, 0.394], ["O", "8b", 0.2358, 0.4175, 0.8924], ["O", "8b", 0.2383, 0.2463, 0.6983]], "relaxed_in": "r²SCAN+U (U = 1 eV on V)", "starting_structure": "a calculated one from the Materials Cloud three-dimensional crystals database, as copied in the data set Massive Atomic Diversity"}, "values": {"formation_energy_with_its_atom_put_in_its_element_eV": 1.7, "the_same_with_no_atom_moved_eV": 1.71, "element_as": "H₂ molecules", "change_of_net_moment_muB": 1.0}, "ground_state": {"method": "r²SCAN+U", "program": "dft", "energy_above_hull_meV_per_atom": 0, "magnetic_order": "ferromagnetic", "kind_of_order_is_decided_in_this_method": false}, "notes_on_the_results": {"notes": ["Of the sites that DFT relaxed, the cheapest is H1.", "Relaxing moves the nearest atom, P, by 0.02 Å inwards.", "The crystal's gap in r²SCAN+U is 1.28 eV, and the vacancy leaves no level deep in it, and no free electrons or holes. Its filled levels lie in the valence band or near it, so any electrons that it frees lie that low, which doesn't rule out a deep donor.", "A learned potential (PET-OMat) gave DFT its first guesses, and found no other low minimum by pushing the atoms around this vacancy. Also relaxed: H2, 0.03 eV higher (its largest move is O's 0.02 Å).", "The remaining notes are on the crystal's structure and ground state.", "The crystal's relaxation began in space group P6_3mc with 24 atoms in the primitive cell, and didn't keep that symmetry.", "The magnetic order is undecided, since the lowest states are too close to rank with confidence.", "The gap depends on the order: in r²SCAN+U and on the same k-points, another state, with opposed spins and no net moment, has a gap that is 0.33 eV wider."]}, "run_times": {"this_property": ["The learned potential PET-OMat, relaxations of a supercell with a vacancy (95 atoms, 2 defect positions): 4.4 min on 16 vCPUs (AMD EPYC).", "r²SCAN+U relaxation in a fixed cell, 3 runs (6 k-points, spin-polarised): from 81 s (96 atoms, 7 steps) to 91 s (95 atoms, 6 steps) on 16 vCPUs (AMD EPYC), summing to 4.3 min.", "r²SCAN+U single point, 5 runs (spin-polarised): from 15 s (24 atoms, 108 k-points) to 2.3 min (95 atoms, 3×3×3 k-mesh) on 16 vCPUs, summing to 6.2 min.", "r²SCAN+U single point (24 atoms, 24 k-points, spin-polarised): 15 s on 4 vCPUs (AMD EPYC).", "Together these used 4.0 vCPU-hours.", "Its runs, timed or not, include those on the perfect crystal, but not any shared ones behind its element's energy."]}}